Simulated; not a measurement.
{"material": "amorphous SiO₂/largely crystalline HfO₂ with an oxide layer of Zr, at 10.9×10¹⁴ cations/cm²", "family": "thinner and thicker dipole layers between amorphous silica and largely crystalline hafnia", "design": {"dopant": "Zr", "codopant": null, "share": 50, "cations": 12}, "added_cations_1e14_per_cm2": {"Zr": 10.88}, "method": "Learned potentials made this structure. NEP89 quenched the two films, and PET-MAD relaxed them, and then, with every mass set to 25 u, melted the middle of the stack at 5000 K, held it at 3200 K for 4.5 ps, cooled it to 1400 K in 9 ps and then to 100 K, and relaxed it. r²SCAN at 500 eV (PAW, Γ point, dipole correction) then relaxed it for up to 12 steps, towards 0.12 eV/Å. Atoms tagged 0 stayed where the potentials put them, and those tagged 2 moved as one body. The undoped stacks' and crystalline oxides' values were calculated beforehand in the DFT code, with the same PAW files. A threshold shift is the vacuum step of a blank, which is the same stack with a layer of HfO₂, less this stack's. The blank's layer has as many cations as this one. What HSE06 adds to the blank is taken from a blank with eight. No cell was tested for whether bonds still join the silica to the hafnia.", "check_against_measurements": "At this dose the method failed its check. With La, Al and Y, mean shifts from the blank were 0.37 V off, where predicting no shift gives 0.29, though the three came out in the measured order. From the stack with no layer, which wasn't the check's zero, they were 0.20 V off. The measured values were interpolated or scaled from other doses, and the other elements and quantities are unchecked at this one. No measured shift was compared for Zr.", "limits": "There is no silicon channel, gate metal or fixed charge, and the layer was put at the interface by hand. The potentials have no explicit long-range electrostatics. PET-MAD's energies favour large dipoles more than r²SCAN's do, so it probably exaggerates differences between layers. The slab's free faces can set its gap. The melt's height is fixed by an assumed volume for each oxide, which the added thickness mostly repeats.", "note": "This is one small glass. Its step scatters from glass to glass by 0.6 to 1.2 V, depending on the layer, so only the mean of many is a prediction. A state's shares are as the DFT code divides it among the atoms, and another division would give other shares.", "zero_of_the_shifts": "The blank only adds HfO₂ to HfO₂, which should shift nothing, yet its vacuum step lies 0.41 ± 0.05 V from that of the stack with no layer, for an unknown cause. So the zero of these shifts is unsure by about that much, and those from the blank were mostly more negative than the measured ones. This layer's mean shift is negative from the blank and positive from the stack with no layer, so the calculation doesn't show which way it moves a threshold.", "threshold_shift_of_all_cells_V": {"mean": -0.118, "standard_error": 0.066, "cells": 128, "mean_from_the_stack_with_no_layer": 0.292}, "r2SCAN": {"vacuum_step_hafnia_less_silica_eV": -0.948, "slab_gap_eV": 3.916, "highest_filled_state_shares": {"O": 0.95, "Si": 0.0, "Hf": 0.04, "Zr": 0.0}, "lowest_empty_state_shares": {"O": 0.35, "Si": 0.01, "Hf": 0.09, "Zr": 0.55}, "threshold_shift_V": -1.844, "largest_force_left_eV_per_angstrom": 0.205, "dopants": {"Zr": {"effective_coordination_number": 5.29, "oxygen_bond_angstrom": 2.078, "share_of_its_oxygens_on_Si": 0.24, "share_of_its_oxygens_on_Hf": 0.71}}, "Si_O_Si_bridges": 42, "oxygens_on_one_Si": 12, "O_O_bonds": 0}, "structure_from_the_learned_potentials": {"cell_angstrom": [10.5, 10.5, 31.0], "elements": "O O O O O O Si O O O O Si O Si O O O O O O Si Si O O O Si O O Si Si O O Si O O O Si Si O O O Si O Si O Si O O O O O Si Si Si O O Si Si O Si O Si O Si O O O Si O O O Si O Hf Hf O O Hf O Hf Hf O O Hf O O Hf O O O O O Hf Hf Hf O O O O O O Hf O Hf O O O Hf O Hf O Hf Hf Hf O O Hf O O O O O O Hf O O O O O O O O Hf O O O Hf Hf O O Hf Hf O O Zr Zr O Zr O Zr O O Zr Zr Zr O O O O O O Zr O O O Zr O O Zr O O O O O O O Zr O Zr O", "tags": "011100101001001010101011100101000010110010110100011001110010010011011101122211221122222221111111222122221222111221111121211112221121122121222111111111111111111111111111111111111111", "positions_angstrom": [[5.513, 0.102, 5.796], [9.699, 0.77, 10.213], [10.358, 6.508, 12.333], [5.878, 6.873, 10.788], [1.048, 9.253, 6.559], [4.401, 6.578, 8.684], [4.357, 3.528, 9.933], [0.268, 1.223, 5.755], [4.978, 0.245, 12.431], [9.171, 1.807, 7.741], [7.974, 6.078, 5.626], [2.298, 0.713, 17.208], [6.774, 4.021, 6.605], [9.333, 6.546, 8.368], [6.904, 2.034, 12.427], [2.059, 8.61, 8.873], [10.062, 8.848, 11.057], [5.366, 3.629, 8.686], [9.321, 6.58, 9.962], [2.837, 3.448, 9.246], [5.092, 7.691, 9.633], [8.251, 4.642, 6.405], [4.453, 4.748, 11.027], [6.605, 5.174, 12.741], [0.959, 0.572, 16.153], [6.03, 10.327, 8.81], [4.247, 4.987, 6.642], [6.458, 0.34, 10.272], [10.263, 1.562, 8.893], [2.502, 8.69, 10.417], [8.074, 7.434, 7.813], [4.642, 2.486, 6.387], [9.298, 1.867, 6.121], [9.106, 3.44, 5.683], [0.366, 0.336, 12.615], [2.879, 0.58, 6.295], [5.812, 1.235, 11.503], [1.364, 6.069, 11.953], [4.71, 0.629, 8.269], [7.489, 8.835, 5.7], [2.597, 0.597, 13.488], [4.408, 0.924, 6.679], [2.029, 7.426, 11.336], [1.889, 0.813, 12.054], [7.22, 0.104, 7.756], [3.382, 5.674, 14.22], [5.75, 8.758, 8.573], [9.016, 5.047, 7.794], [2.831, 7.26, 6.739], [1.838, 2.297, 11.454], [2.166, 10.177, 10.959], [1.318, 0.357, 6.675], [1.547, 7.996, 7.465], [1.563, 3.41, 10.266], [2.876, 6.465, 15.549], [1.347, 4.877, 10.873], [7.268, 7.373, 6.38], [4.265, 6.544, 7.062], [8.416, 10.354, 12.56], [5.257, 3.793, 7.074], [1.049, 0.831, 8.212], [5.387, 5.774, 11.882], [5.643, 7.14, 6.42], [7.098, 10.354, 6.144], [4.743, 2.23, 10.791], [4.097, 8.627, 10.479], [0.276, 7.023, 7.748], [9.637, 10.34, 11.537], [4.511, 6.379, 13.211], [0.245, 2.998, 9.46], [8.124, 0.929, 5.483], [9.377, 7.381, 11.363], [7.51, 2.68, 19.873], [0.43, 1.914, 25.087], [0.431, 7.169, 25.085], [5.683, 3.068, 25.508], [7.846, 7.06, 14.781], [4.468, 10.33, 14.3], [9.184, 8.319, 25.51], [9.181, 9.754, 23.981], [0.229, 0.603, 21.349], [9.561, 0.899, 19.569], [2.175, 8.317, 25.511], [7.43, 7.171, 25.09], [7.43, 0.665, 23.5], [3.93, 0.665, 23.498], [2.18, 4.503, 23.988], [5.681, 8.318, 25.517], [9.181, 5.877, 25.458], [5.751, 4.007, 17.826], [5.765, 2.024, 21.554], [2.521, 7.22, 18.071], [1.737, 5.509, 17.328], [9.092, 9.138, 19.231], [7.514, 0.97, 21.288], [7.791, 7.781, 20.256], [7.434, 3.391, 23.694], [3.93, 5.916, 23.503], [0.434, 5.908, 23.505], [9.02, 9.965, 21.756], [0.432, 3.382, 23.696], [3.93, 7.167, 25.09], [5.678, 0.627, 25.455], [2.179, 9.752, 23.98], [7.498, 10.418, 15.109], [0.43, 8.632, 23.687], [2.183, 5.875, 25.46], [5.682, 4.508, 23.984], [3.899, 2.264, 19.939], [5.826, 8.767, 20.227], [5.07, 7.829, 18.573], [5.68, 9.756, 23.986], [9.184, 4.506, 23.987], [5.646, 3.545, 20.104], [8.977, 4.867, 21.598], [2.449, 4.511, 21.784], [7.706, 3.437, 17.231], [5.555, 7.23, 21.476], [2.178, 3.064, 25.516], [6.953, 5.27, 19.626], [3.931, 3.39, 23.699], [4.035, 9.789, 19.991], [2.642, 9.715, 17.699], [3.849, 5.994, 21.445], [4.283, 4.412, 14.744], [9.179, 0.624, 25.454], [3.931, 8.639, 23.701], [0.43, 0.658, 23.502], [10.103, 8.61, 14.937], [1.005, 4.811, 19.051], [7.429, 5.917, 23.506], [2.65, 7.442, 20.992], [7.361, 6.127, 21.4], [9.181, 3.066, 25.513], [5.679, 5.876, 25.458], [2.178, 10.488, 21.753], [7.431, 1.921, 25.083], [9.453, 3.357, 20.379], [7.43, 8.639, 23.699], [2.179, 0.622, 25.452], [3.929, 1.917, 25.084], [10.036, 1.44, 17.598], [10.099, 7.813, 18.108], [7.085, 10.212, 19.435], [4.081, 0.772, 21.373], [1.052, 9.849, 14.576], [6.814, 3.693, 15.287], [7.283, 1.821, 14.392], [9.109, 2.055, 21.864], [7.57, 8.784, 13.693], [0.825, 2.528, 20.778], [5.131, 9.588, 16.319], [2.318, 3.621, 19.923], [6.477, 6.433, 17.977], [6.89, 10.239, 17.096], [1.516, 1.624, 18.293], [5.373, 6.574, 16.243], [5.743, 4.709, 21.824], [5.797, 10.035, 21.844], [8.01, 7.673, 12.09], [5.34, 1.625, 14.733], [6.44, 5.618, 14.701], [0.481, 9.391, 20.059], [5.662, 8.749, 13.871], [2.094, 5.474, 13.268], [2.278, 8.701, 19.577], [2.984, 3.962, 17.186], [8.973, 10.25, 17.444], [3.838, 8.029, 16.66], [9.442, 3.273, 18.281], [4.042, 4.912, 19.766], [6.494, 1.696, 17.15], [3.501, 1.355, 16.397], [8.87, 2.216, 15.996], [7.914, 5.483, 16.834], [7.574, 8.109, 17.514], [9.345, 7.187, 16.372], [2.828, 9.083, 15.024], [4.61, 3.067, 16.314], [0.159, 5.748, 16.209]]}, "structure_after_r2SCAN": {"cell_angstrom": [10.5, 10.5, 31.0], "elements": "O O O O O O Si O O O O Si O Si O O O O O O Si Si O O O Si O O Si Si O O Si O O O Si Si O O O Si O Si O Si O O O O O Si Si Si O O Si Si O Si O Si O Si O O O Si O O O Si O Hf Hf O O Hf O Hf Hf O O Hf O O Hf O O O O O Hf Hf Hf O O O O O O Hf O Hf O O O Hf O Hf O Hf Hf Hf O O Hf O O O O O O Hf O O O O O O O O Hf O O O Hf Hf O O Hf Hf O O Zr Zr O Zr O Zr O O Zr Zr Zr O O O O O O Zr O O O Zr O O Zr O O O O O O O Zr O Zr O", "tags": "011100101001001010101011100101000010110010110100011001110010010011011101122211221122222221111111222122221222111221111121211112221121122121222111111111111111111111111111111111111111", "positions_angstrom": [[5.513, 0.102, 5.796], [9.653, 0.815, 10.183], [10.229, 6.586, 12.292], [5.822, 6.854, 10.755], [1.048, 9.253, 6.559], [4.401, 6.578, 8.684], [4.352, 3.444, 9.928], [0.268, 1.223, 5.755], [5.544, 0.169, 12.554], [9.171, 1.807, 7.741], [7.974, 6.078, 5.626], [2.201, 0.878, 16.96], [6.774, 4.021, 6.605], [9.333, 6.546, 8.368], [6.964, 2.305, 12.211], [2.059, 8.61, 8.873], [10.026, 8.926, 11.056], [5.366, 3.629, 8.686], [9.292, 6.638, 9.951], [2.837, 3.448, 9.246], [5.063, 7.704, 9.624], [8.251, 4.642, 6.405], [4.471, 4.645, 11.022], [6.603, 5.274, 12.696], [0.887, 0.751, 15.888], [6.03, 10.327, 8.81], [4.247, 4.987, 6.642], [6.528, 0.363, 10.232], [10.263, 1.562, 8.893], [2.482, 8.745, 10.407], [8.074, 7.434, 7.813], [4.642, 2.486, 6.387], [9.298, 1.867, 6.121], [9.106, 3.44, 5.683], [0.385, 0.448, 12.508], [2.879, 0.58, 6.295], [5.952, 1.298, 11.452], [1.23, 6.15, 11.869], [4.71, 0.629, 8.269], [7.489, 8.835, 5.7], [2.716, 0.678, 13.275], [4.408, 0.924, 6.679], [1.938, 7.528, 11.341], [1.9, 0.922, 11.926], [7.22, 0.104, 7.756], [3.239, 5.737, 14.083], [5.75, 8.758, 8.573], [9.016, 5.047, 7.794], [2.831, 7.26, 6.739], [1.792, 2.431, 11.418], [2.159, 10.27, 10.842], [1.318, 0.357, 6.675], [1.547, 7.996, 7.465], [1.523, 3.506, 10.202], [2.728, 6.593, 15.368], [1.262, 5.002, 10.73], [7.268, 7.373, 6.38], [4.265, 6.544, 7.062], [8.394, 10.529, 12.523], [5.257, 3.793, 7.074], [1.049, 0.831, 8.212], [5.339, 5.743, 11.834], [5.643, 7.14, 6.42], [7.098, 10.354, 6.144], [4.687, 2.1, 10.787], [4.081, 8.652, 10.486], [0.276, 7.023, 7.748], [9.612, 10.422, 11.518], [4.398, 6.365, 13.073], [0.233, 3.027, 9.397], [8.124, 0.929, 5.483], [9.274, 7.488, 11.324], [7.538, 2.946, 19.414], [0.446, 2.153, 24.728], [0.446, 7.408, 24.726], [5.698, 3.306, 25.15], [7.678, 7.451, 14.549], [4.417, 10.505, 14.335], [9.2, 8.558, 25.151], [9.197, 9.993, 23.623], [0.25, 0.87, 20.995], [9.504, 1.121, 19.242], [2.191, 8.556, 25.153], [7.446, 7.409, 24.732], [7.445, 0.904, 23.142], [3.945, 0.904, 23.14], [2.196, 4.742, 23.63], [5.696, 8.557, 25.159], [9.196, 6.115, 25.1], [5.675, 4.185, 17.595], [5.824, 2.249, 21.178], [2.393, 7.427, 17.862], [1.521, 5.745, 17.157], [9.081, 9.307, 18.968], [7.586, 1.233, 20.902], [7.782, 8.008, 19.996], [7.449, 3.63, 23.335], [3.946, 6.155, 23.145], [0.449, 6.147, 23.147], [9.029, 10.22, 21.404], [0.448, 3.621, 23.338], [3.945, 7.406, 24.731], [5.693, 0.866, 25.097], [2.195, 9.991, 23.621], [7.189, 10.53, 14.872], [0.446, 8.871, 23.328], [2.199, 6.114, 25.101], [5.698, 4.746, 23.626], [3.917, 2.487, 19.594], [5.82, 8.974, 19.969], [4.965, 7.974, 18.376], [5.696, 9.994, 23.627], [9.2, 4.744, 23.629], [5.664, 3.764, 19.776], [9.008, 5.105, 21.261], [2.484, 4.724, 21.411], [7.617, 3.593, 17.026], [5.572, 7.441, 21.191], [2.194, 3.303, 25.158], [7.012, 5.469, 19.302], [3.946, 3.629, 23.34], [4.09, 10.065, 19.656], [2.537, 9.9, 17.48], [3.854, 6.205, 21.102], [4.016, 4.434, 14.625], [9.195, 0.863, 25.095], [3.947, 8.877, 23.342], [0.445, 0.897, 23.143], [10.203, 8.663, 14.818], [0.793, 5.001, 18.898], [7.445, 6.156, 23.147], [2.662, 7.681, 20.736], [7.385, 6.335, 21.082], [9.196, 3.305, 25.155], [5.694, 6.115, 25.099], [2.197, 10.663, 21.346], [7.446, 2.16, 24.724], [9.572, 3.678, 19.976], [7.445, 8.878, 23.34], [2.195, 0.861, 25.094], [3.945, 2.156, 24.726], [9.96, 1.594, 17.288], [9.977, 7.892, 17.893], [7.088, 10.406, 19.132], [4.115, 1.026, 21.034], [1.01, 9.943, 14.384], [6.665, 3.85, 15.122], [7.165, 2.002, 14.211], [9.145, 2.349, 21.461], [7.068, 9.061, 13.329], [0.877, 2.745, 20.417], [4.989, 9.807, 16.282], [2.351, 3.846, 19.487], [6.351, 6.612, 17.759], [6.815, 10.388, 16.911], [1.44, 1.814, 18.025], [5.217, 6.668, 16.062], [5.766, 4.932, 21.481], [5.802, 10.278, 21.516], [7.86, 7.87, 11.908], [5.2, 1.893, 14.508], [6.447, 5.862, 14.613], [0.457, 9.636, 19.724], [5.249, 8.693, 13.957], [1.95, 5.498, 13.148], [2.297, 8.999, 19.39], [2.802, 4.172, 17.186], [8.929, 10.364, 17.14], [3.732, 8.151, 16.463], [9.461, 3.475, 17.877], [4.079, 5.158, 19.421], [6.397, 1.858, 16.902], [3.4, 1.507, 16.128], [8.717, 2.32, 15.721], [7.744, 5.672, 16.47], [7.447, 8.264, 17.266], [9.212, 7.385, 16.117], [2.756, 9.248, 14.921], [4.52, 3.224, 16.133], [-0.019, 5.89, 15.983]]}, "run_times": ["melt and quench of 2 cells with the learned potential PET-MAD, 64 runs (180 atoms): 3,702 to 5,894 s each on 4 vCPUs (AMD EPYC, Intel Xeon).", "r²SCAN relaxation, 128 runs (180 atoms): 91 to 1,520 s each on 16 vCPUs (AMD EPYC, Intel Xeon).", "HSE06 single point, 4 runs (180 atoms): 464 to 622 s each on 16 vCPUs (AMD EPYC)."]}